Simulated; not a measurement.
{"formula": "Co2NiGe2", "space_group": "Pmma", "property": "relaxed structure and formation energy", "method": {"name": "r²SCAN", "program": "dft", "known_error": "On magnetic metals in our tests, it missed measured formation enthalpies by 0.08 eV per atom and volumes by 2% on average. Its competing phases and elements may have used any of our builds. Put on one zero, their energies agreed within 0.13 meV per atom in nine of ten, but about one magnetic run in fifty ended in another state."}, "notes": ["A learned potential took the relaxation's first steps, and DFT finished it. No distortion of lower symmetry was looked for, except any that an order of spins or orbitals brings, so the crystal may be unstable against one.", "The hull is built from a list of measured and predicted phases of these elements, in the same method. Most of those were relaxed by a learned potential and then loosely by DFT, which in a few left the potential's cell as it was.", "In our tests the cohesive energies of 22 transition metals missed by 0.4 eV per atom on average, and a compound carries its elements' errors in proportion.", "The states at the Fermi level are averaged over about 0.1 eV.", "A label such as Co1 counts that element's sites, in the structure's order.", "The formation energy is relative to ferromagnetic fcc Co (lower in r²SCAN than its usual form), ferromagnetic fcc Ni and diamond Ge.", "Our list of phases has no other structure of this formula, so none was compared.", "r²SCAN puts the magnetic metals Cr, Fe and Co too low in energy beside many of their compounds, so one that has been made can seem unstable, most of all where that element is among its competing phases. In our tests, the formation energies of CoSb, Co₂P, Zr₂Co, HfCo₂, FeGe, FeSi and Cr₃Si lay about 0.1 to 0.2 eV per atom above measured ones, but those of Pt's alloys with Cr or Fe (CrPt₃, FePt, FePt₃ and Fe₃Pt) lay about as far below.", "r²SCAN can give a metal moments that are too large, or that the real one lacks, and can choose the wrong order."], "structure": {"cell": {"a": 4.927, "b": 3.773, "c": 6.598}, "sites": [["Co", "2a", 0, 0, 0], ["Co", "2e", 0.25, 0, 0.3374], ["Ni", "2d", 0, 0.5, 0.5], ["Ge", "2e", 0.25, 0, 0.6902], ["Ge", "2f", 0.25, 0.5, 0.1299]], "relaxed_in": "r²SCAN", "before_relaxation": {"source": "a calculated one, made by putting other elements into a structure from the Materials Project or the Crystallography Open Database and relaxing it with the learned potential PET-OMat", "space_group": "Pmma", "cell": {"a": 4.982, "b": 3.834, "c": 6.64}, "sites": [["Co", "2a", 0, 0, 0], ["Co", "2e", 0.25, 0, 0.3359], ["Ni", "2d", 0, 0.5, 0.5], ["Ge", "2e", 0.25, 0, 0.6891], ["Ge", "2f", 0.25, 0.5, 0.1307]]}}, "values": {"formation_energy_eV_per_atom": -0.118, "energy_above_hull_meV_per_atom": 29, "cohesive_energy_eV_per_atom": 4.49, "band_gap_eV": 0.0, "states_at_fermi_level_per_eV_per_atom": 0.46, "unenhanced_sommerfeld_coefficient_mJ_per_K2_per_mol_of_atoms": 1.08, "density_g_per_cm3": 8.71, "volume_Å3_per_atom": 12.27, "magnetic_order": "ferromagnetic", "kind_of_order_is_decided_in_this_method": true, "net_moment_μB_per_formula_unit": 0.74, "dimensions_of_bonding": 3, "is_polar": false, "nearest_neighbours_Å": {"Co–Ge": 2.33, "Ni–Ni": 2.46}, "neighbours": {"Co1": "6 Ge (2 at 2.39 and 4 at 2.41 Å) and 4 Co (2 at 2.46 and 2 at 2.54 Å)", "Co2": "5 Ge (3 at 2.33 and 2 at 2.47 Å), 4 Ni at 2.50 Å and 2 Co at 2.54 Å", "Ni": "2 Ni at 2.46 Å, 4 Co at 2.50 Å and 6 Ge (4 at 2.58 and 2 at 2.74 Å)", "Ge1": "5 Co (1 at 2.33, 2 at 2.39 and 2 at 2.47 Å) and 4 Ni at 2.58 Å", "Ge2": "6 Co (2 at 2.33 and 4 at 2.41 Å) and 2 Ni at 2.74 Å"}, "shortest_distances_of_other_pairs_Å": {"Ge–Ge": 3.0}, "lowest_mixture_of_other_formulas": [{"formula": "CoNi3Ge4", "space_group": "Pm", "share_of_atoms": 0.533, "formation_energy_eV_per_atom": -0.224, "structure_is_by_analogy": true}, {"formula": "CoGe", "space_group": "Pnma", "share_of_atoms": 0.267, "formation_energy_eV_per_atom": -0.104, "structure_is_by_analogy": true}, {"formula": "Co", "share_of_atoms": 0.2}], "energy_above_that_mixture_meV_per_atom": 29}, "notes_on_the_results": {"notes": ["The relaxed crystal is itself among the listed phases, one from Alexandria."]}, "run_times": {"relaxation_and_ground_state": ["The learned potential PET-OMat, first guess at the structure, which DFT may not use (10 atoms): 11 s on 4 vCPUs (Intel Xeon).", "r²SCAN single point, 9 runs (10 atoms): from 14 s (360 k-points, light settings) to 58 s (756 k-points, spin-polarised) on 4 vCPUs, summing to 4.5 min.", "r²SCAN single point, 7 runs (20 atoms, spin-polarised): from 22 s (200 k-points, light settings) to 79 s (384 k-points) on 16 vCPUs (AMD EPYC), summing to 4.1 min.", "r²SCAN relaxation (10 atoms, 280 k-points, spin-polarised, 6 steps): 28 s on 4 vCPUs (AMD EPYC 9R45).", "r²SCAN relaxation (20 atoms, 384 k-points, spin-polarised, 4 steps): 71 s on 16 vCPUs (AMD EPYC).", "r²SCAN single point (10 atoms, 360 k-points, spin-polarised, light settings): 1.9 min on 4 vCPUs (AMD EPYC).", "r²SCAN single point, 4 runs (20 atoms, spin-polarised, light settings): from 28 s to 89 s (both of those: 192 k-points) on 16 vCPUs (AMD EPYC), summing to 4.0 min.", "r²SCAN single point with band energies (10 atoms, 768 k-points, bands at 310 k-points, spin-polarised): 85 s on 4 vCPUs (Intel Xeon Platinum 8488C).", "Together these used 3.0 vCPU-hours."]}}